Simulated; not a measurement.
{"formula": "SiC", "space_group": "P6_3mc", "property": "point defect", "of": {"defect": "Cl on C's site", "site": ["C", "2b", "1/3", "2/3", 0.4381]}, "method": {"name": "r²SCAN supercell at one k-point, searched from several starting structures in PBEsol, corrected for its size, and set against HSE06's band edges, with the energies of the states that are stable or nearly so from a larger supercell of 184 atoms", "program": "VASP 6.6.1, with our DFT code for the band edges and the permittivity, and pydefect 0.10.1 for the correction", "known_error": "This sort of defect wasn't checked systematically, but donors' levels deeper than 0.1 eV were 0.4 eV from measured ones on average, and anion vacancies' 0.6 eV; formation energies were 0.5 eV off for Schottky and Frenkel pairs, nearly all in halides, and a like calculation of neutral oxygen vacancies was 0.8 eV off; those tests had no larger supercell."}, "notes": ["Cl₂ is taken as no richer than at 1000 K and 1 bar, and all else is at 0 K.", "The remaining notes are on the crystal's structure and ground state.", "A crystal with this formula and space group has been made, but this one began from another, predicted structure, and needn't have the same arrangement of atoms.", "The gap in r²SCAN is typically 20 to 30% too narrow, by our tests."], "caution": "Some of these results are doubtful; see the notes after them.", "values": {"host_band_gap_eV": 3.14, "stable_charges": null, "transition_levels": [{"charges": "+3/+2", "above_valence_band_eV": null, "below_conduction_band_eV": null}], "formation_energy_with_fermi_level_at_valence_band_top_eV": {"+3": 1.33, "+2": null}, "formation_energy_with_fermi_level_in_mid_gap_eV": 6.04, "growth_for_these_energies": {"favours_the_defect": "most", "chemical_potentials_from_elements_at_0_K_eV": {"Cl": -1.81, "C": -0.6}, "in_equilibrium_with": ["elemental Si", "solid SiCl₄ from the Materials Project"]}, "unpaired_electrons": {"+3": 0, "+2": 1}}, "structure": {"cell": {"a": 3.078, "c": 10.076}, "sites": [["Si", "2a", 0, 0, 0], ["Si", "2b", "1/3", "2/3", 0.2501], ["C", "2a", 0, 0, 0.1874], ["C", "2b", "1/3", "2/3", 0.4381]], "relaxed_in": "r²SCAN", "starting_structure": "a calculated one from the Alexandria database"}, "ground_state": {"method": "r²SCAN", "program": "our DFT code", "energy_above_hull_meV_per_atom": 0, "magnetic_order": "none"}, "notes_on_the_results": {"notes": ["Charges from +3 to −1 were calculated, in a supercell of 96 atoms whose images lie 10.1 Å apart. There, at one mean-value k-point, away from Γ, VASP relaxed 28 defect structures with PBEsol, and then, with r²SCAN, the best at each charge that the defect held. A relaxation stops, often at its first step in the second functional, once it is predicted to gain under 4 meV more in the first or 8 meV in the second, and that gain is counted. One that runs out of steps may have up to 50 meV left. The size correction (after Kumagai and Oba) uses a static permittivity of 9.8 to 10.4 by axis. Each of two sites of C had its own search through the charges. The numbers here are for the site C2, on which the defect costs least in r²SCAN, to within 0.05 eV, at a charge of 0.", "Aligned by the mean electrostatic potential, HSE06's valence-band top lies 0.49 eV below r²SCAN's, and its conduction-band bottom 0.04 eV above r²SCAN's, whose gap is 2.61 eV with the supercell's settings. Unless it is said below, a deep level stays put while those edges move, so its depth changes by that edge's shift.", "With r²SCAN, VASP also relaxed the states that are stable or nearly so in a larger supercell, of 184 atoms whose images lie 13.0 Å apart, and corrected them likewise. That changed their energies by −0.09 eV at +3, −0.03 eV at +2, +0.04 eV at +2 with the electron trapped, +0.29 eV at +1, +0.03 eV at 0 and +0.10 eV at −1. The results include those changes, while the structures, the relaxation that follows a capture and any other state's energy are the first cell's. Counting from the valence-band top, the first cell alone gave (+3/+2) at 1.53 eV; (+2/+1) unsettled at 2.34 eV; (+1/0) at 2.60 eV; (0/−1) at 2.81 eV. Not all of that is settled. A still larger cell might move (+3/+2) by up to as much again, either way.", "The charges' crossing (+3/0) lies 2.20 eV above the valence-band top.", "At a charge of +3, it has 4 Si at 2.28 Å, where C had 4 Si at 1.89 Å. At a charge of 0, with one unpaired electron and 41% of the atoms' spin on one Si, it has 4 Si at 2.26 to 2.50 Å, where C had 4 Si at 1.89 Å. At a charge of −1, it has 4 Si at 2.20 to 2.64 Å, where C had 4 Si at 1.89 Å, and 2 Si atoms have moved 0.7 Å away from the defect's site. At a charge of +2 the defect has the localised electron. 29% of its orbital is on one Si. The Si's 3 bonds to C, of 1.82 Å, hardly change, and its bond to Cl, of 2.29 Å, lengthens by 0.19 Å. The Si moves 0.20 Å relative to those neighbours.", "The following capture's numbers are only for information, and aren't settled, since the energy of one of its two charges isn't. At a charge of +2 the defect can capture a hole from the valence-band top, which frees 1.66 eV. The atoms then move, by 1.2 amu^½ Å in mass-weighted distance, and give 0.51 eV to phonons, so the emission peaks at 1.15 eV. Of that relaxation, 0.08 eV is the correction for the cell's size, mostly for the ions' polarisation beyond it. The motion and its forces are only those within the cell. By the forces that set off that motion, the phonons' mean energy is 71 meV, and so the Huang–Rhys factor is 7.2. That makes the band 0.45 eV wide at half its height in the cold, and 0.48 eV at 300 K. The two states' parabolas cross 0.65 eV up, which is the classical barrier to capture without light. Any error in HSE06's gap passes into these energies.", "The levels on the other site are only for information, and are from r²SCAN's energies in the first supercell, counted from HSE06's valence-band top. On C1 it costs 0.04 eV more in mid-gap, and has (+3/+2) at 1.53 eV; (+2/+1) unsettled at 2.38 eV; (+1/0) shallow, about 0.049 eV from the conduction-band bottom by a hydrogen-like model.", "At a charge of +2 the electron is loosely trapped. In our tests such ones came out up to 1.1 eV deeper than in HSE06, so that charge's energy and levels aren't settled. The closed shell at a charge of +1 came out unstable beside a stable open one, from whose structure it wasn't started. So a lower form or spin of it may have been missed, and its energy and levels aren't settled. Whether a charge more negative than +2 is stable isn't known, since that turns on an energy that this method can't give.", "These numbers aren't settled, and are only for information. The charges that came out stable are +3, +2, 0 and −1. With the Fermi level at the valence-band top, the formation energy came out at 2.99 eV at a charge of +2, 5.57 eV at +1, 7.92 eV at 0 and 10.80 eV at −1. A localised carrier's energy is from an orbital of the distorted cell without it, and moves with its band edge from r²SCAN to HSE06. Counted from the valence-band top, the runs put the level (+3/+2) at 1.66 eV, the level (+2/0) at 2.47 eV and the level (0/−1) at 2.88 eV.", "The size correction reaches 2.1 eV in the first supercell, so the energy at a charge of +3 is less sure. Only the nearest neighbours are listed, so longer bonds may be left out. An element's sites are numbered in the order in which the structure lists them. HSE06 often makes so wide a gap too narrow, by a few tenths of an eV or, in the widest, by over 2 eV, so levels may lie further from one edge or both than is given, and one just inside the true gap may be missed. The edges' error also passes into the formation energies of charged states, and of those with a shallow or localised carrier.", "The remaining notes are on the crystal's structure and ground state.", "Another structure of this formula is level with the crystal within the error of its estimate. The estimate rests on a stored DFT result in VASP's r²SCAN, shifted by a fit to the scale of our DFT code's r²SCAN. Only the shift depends on a structure that a learned potential relaxed."]}, "run_times": {"this_property": ["Our DFT code, r²SCAN single point (8 atoms, 192 k-points): 10 s on 4 vCPUs (Intel Xeon).", "Our DFT code, HSE06 single point with band energies (8 atoms, 192 k-points, bands at 2 k-points): 10 s on 16 vCPUs (Intel Xeon).", "Our DFT code, r²SCAN single point with band energies (8 atoms, 300 k-points, bands at 4 k-points): 7 s on 4 vCPUs (Intel Xeon).", "Our DFT code, r²SCAN DFPT Γ-point phonons, permittivity and Born charges with their ground state (8 atoms, 192 k-points, 192-point k-mesh for the density and further k-points of its own for the field's response): 13 s on 16 vCPUs (Intel Xeon).", "pydefect, finite-size charge corrections, 43 runs: 2 to 4 s each on 4 vCPUs (AMD EPYC), summing to 96 s.", "Its runs, timed or not, include those on the perfect crystal, and any on an element, but not those behind its hull of competing phases."]}}